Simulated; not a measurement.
{"formula": "La2Ag3InGa4", "space_group": "P-4m2", "property": "surface energy and work function", "of": {"face": "(1 1 2)", "termination": "Ag, with Ga at 0.11 Å beneath it as cut"}, "method": {"name": "r²SCAN on a slab", "program": "dft", "known_error": "In our r²SCAN tests, work functions were 0.2 eV too low on average and up to 0.7 (37 faces of 16 crystals), and five elements' mean surface energies within 21% of measurement; compounds' are untested."}, "notes": ["The surface stress is rough: in our test on one face of a metal, it went from 0.8 to 1.9 N/m with the mesh and the thickness.", "The cut breaks 10.1 La–Ga (3.37 to 3.46 Å), 7.6 Ag–Ga (2.61 to 2.74 Å), 7.6 La–Ag (3.38 to 3.61 Å), 2.5 Ag–In (3.13 Å), 2.5 Ga–Ga (3.13 Å), 2.5 In–Ga (2.74 Å) and 2.5 La–In (3.61 Å) bonds per nm², for the two new faces together.", "The slab is bare and stoichiometric. A learned potential (PET-OMat) chose its cut and starting positions, from which r²SCAN relaxed it. A reconstruction may have been missed, and no other thickness was tried."], "structure": {"cell": {"a": 4.429, "c": 11.021}, "sites": [["La", "2g", 0, 0.5, 0.2584], ["Ag", "1a", 0, 0, 0], ["Ag", "2g", 0, 0.5, 0.6258], ["In", "1b", 0.5, 0.5, 0], ["Ga", "1c", 0.5, 0.5, 0.5], ["Ga", "1d", 0, 0, 0.5], ["Ga", "2g", 0, 0.5, 0.8543]], "relaxed_in": "r²SCAN", "starting_structure": "a calculated one from the Alexandria database", "slab": {"atoms": 40, "thickness_A": 10.9, "surface_cell": {"a": 6.26, "b": 12.68, "gamma": 90.0}}}, "values": {"surface_energy_J_per_m2": 0.93, "work_function_eV": 3.81, "tensile_surface_stress_averaged_over_directions_N_per_m": 1.0, "outer_atoms_move_out_from_slab_middle_A": {"Ag": -0.31}}, "ground_state": {"method": "r²SCAN", "program": "dft", "energy_above_hull_meV_per_atom": 42, "magnetic_order": "none"}, "run_times": {"this_property": ["The learned potential PET-OMat, first guess at the structure, which DFT may not use (10 atoms): 10 s on 4 vCPUs (AMD EPYC).", "The learned potential PET-OMat, screening and relaxations of candidate slabs, 3 runs (at most 112 atoms): from 25 s (1 face) to 3.6 min (13 faces) on 16 vCPUs (Intel Xeon), summing to 4.5 min.", "r²SCAN relaxation in a fixed cell, 4 runs (cell with vacuum): from 25 s (10 atoms, 81 k-points, 4 steps) to 2.4 min (40 atoms, 18 k-points, 5 steps) on 16 vCPUs (Intel Xeon), summing to 4.7 min.", "r²SCAN single point, 7 runs: from 22 s (10 atoms, 1,014 k-points) to 2.6 min (40 atoms, 45 k-points, cell with vacuum) on 16 vCPUs (Intel Xeon), summing to 9.2 min.", "r²SCAN single point (10 atoms, 169 k-points, cell with vacuum): 69 s on 4 vCPUs (Intel Xeon).", "Together these used 5.0 vCPU-hours.", "These runs were for 4 cuts of its faces together."]}}